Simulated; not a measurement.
{"fragment": "CH2CH2I", "formula": "C2H4I", "covered_by": "dmbd*, 2 in the cell, or 1.3 a nm²", "abbreviations": {"dmbd": "2,3-dimethylbutadiene, C6H10"}, "face": "Ru(0001)", "about": "Part of a network of reactions for the thermal atomic layer deposition of Ru on itself. The slab was cut from the crystal at rev-vdW-DF2's lattice (a = 2.711, c = 4.276 Å), and is 6.4 Å thick, with its lowest 50% of atoms held. In rev-vdW-DF2's tests of this slab with Cl, CO and an adatom, a finer k-mesh than the energies' moved an energy of adsorption by up to 0.01 eV (0.5%), a wider cell (where the site was the same) by 0.01 eV (0.6%), and more held layers by 0.07 eV (3.3%), where the percentages are of those energies' mean size.", "method": "Plane-wave PAW DFT in our DFT code. rev-vdW-DF2 made the structures and vibrations, from starts that learned potentials proposed, and r²SCAN+rVV10, optB88-vdW and RPBE are single points on those structures. optB88-vdW is close kin to rev-vdW-DF2, so their agreement shows little. RPBE has no dispersion, so it binds large fragments too weakly, to the slab and to each other. A star marks what is adsorbed. Energies are electronic, with no zero-point energy unless they say so. PET-MAD ran with D3 dispersion. The slab is Ru100, with its lowest 50 atoms held, in a cell of 1.59 nm² by 25 Å, with a dipole correction. Its k-mesh is 2×2 shifted for structures and 3×3 shifted for energies, which are extrapolated from a Gaussian smearing of 0.2 eV. Each energy had a search for lower electronic states. rev-vdW-DF2's also tested for a magnet, and the other methods have spin only where it found one. In a bond or a structure the slab's atoms are marked (s) and the layer's (l), and z is from the slab's highest atom under the layer alone. Atoms count as bonded within 1.22 times the sum of their covalent radii plus 0.1 Å, and hollows of different stacking aren't told apart. The layer's copies are spectators, and whatever the equation names is added to them. Every structure has that same count, which stay whole on the slab but are arranged anew, and its energy is taken against the layer alone, as its own search arranged it, which needn't be the lowest way. What is added can squeeze the spectators into the rest of a small cell, which can cost more than on a wide face at this coverage. Only a metal atom that is added, bare or in a complex, may bond to spectators, and not if one of its ligands is their like. Any other bond to one counts as another species, and so as another step. Whether such a layer would form, or last at a process's temperature, isn't tested here.", "the_layer_alone_in_rev-vdW-DF2": {"copies_by_their_bonds": {"C to 1 Ru (×2); C to 2 Ru; C to 3 Ru; H to 1 Ru (×2)": 1, "C to 1 Ru (×3); C to 3 Ru": 1}}, "known_errors": ["Against 9 binding energies of H, O and small molecules on Ru, Rh and Ir, derived from measurements, the mean absolute error was 0.33 eV (29% of the mean size) in rev-vdW-DF2, 0.49 (43%) in r²SCAN+rVV10, 0.33 (29%) in optB88-vdW and 0.29 (25%) in RPBE. In rev-vdW-DF2, all of them were too strong. RPBE's error is mostly that of NH₃ and two alkanes, which it binds too weakly or not at all. In rev-vdW-DF2, 7 differences between them of over 0.2 eV (0.61 on average) were 25% off, and 100% had the right sign. So rev-vdW-DF2 missed our pass mark (0.2 eV and 25%, with differences under 50% off and 85% right in sign). Trends between faces are barely tested. No measured case had a halogen, a precursor or a large ligand, or was on Mo or a compound.", "That check is of clean faces. Among spectators only two values were checked, water's binding among O on Ru and CO's barrier to burning among O on Rh (with 0.44 of a layer, against the measured 0.5), and the mean absolute error was 0.18 eV (20% of the mean size) in rev-vdW-DF2, 0.33 (37%) in r²SCAN+rVV10, 0.18 (21%) in optB88-vdW and 0.27 (30%) in RPBE. These are too few for a pass.", "A lower arrangement may exist. A fragment that is no step's reactant has seldom had such a start.", "Of 161 random states and tops on covered faces, a search twice as long from another seed found one lower by over 0.1 eV for 29 (18%), by 1.12 eV at most, and only a higher one for 25. It found one for 1 of the 2 that had none.", "In 14 random cases with no spin in the narrower cells, VASP's r²SCAN+rVV10 gave the saddles' heights over their two ends within 0.008 eV of this program's on average (1.0% of their mean size), and 0.04 eV at worst."], "search": "The learned potential PET-MAD relaxed 69 starts, and then 32 changes to the lowest. Some were set aside, as it broke up (23 starts); it bonded to a spectator (1 start); a spectator broke up (1 start). Another learned potential relaxed the lowest again. DFT relaxed 4 of the proposed structures.", "outcome": "No minimum was found in which it and the layer both stay whole, with no bond between them that would count as another species. In rev-vdW-DF2 the lowest of the starts that broke gave C2H4* + I*.", "run_times": ["a search for a fragment's layers with the learned potential PET-MAD (212 atoms): 4,407 s on 16 vCPUs (AMD EPYC).", "anneals by molecular dynamics, and relaxations with a learned potential, and not DFT (132 atoms): 113 s on one shared H100.", "relaxations with a learned potential, and not DFT, 2 runs (132 to 139 atoms): 1 to 2 s each on one shared H100.", "rev-vdW-DF2 relaxation of a slab in our DFT code, 8 runs (132 to 139 atoms): 158 to 1,161 s each on 16 vCPUs (AMD EPYC, Intel Xeon).", "a run of our DFT code that needed more memory (132 atoms): 815 s on 16 vCPUs (AMD EPYC).", "rev-vdW-DF2 single point on a slab in our DFT code, with a search for lower electronic states (132 atoms): 463 s on 32 vCPUs (AMD EPYC).", "a search for a fragment's poses with the learned potential PET-MAD (107 atoms): 1,117 s on 16 vCPUs (AMD EPYC).", "a search for a fragment's poses among spectators with the learned potential PET-MAD (139 atoms): 482 s on 16 vCPUs (AMD EPYC).", "r²SCAN+rVV10 single point on a slab in our DFT code, with a search for lower electronic states (132 atoms): 349 s on 16 vCPUs (AMD EPYC).", "optB88-vdW single point on a slab in our DFT code, with a search for lower electronic states (132 atoms): 102 s on 16 vCPUs (AMD EPYC).", "RPBE single point on a slab in our DFT code, with a search for lower electronic states (132 atoms): 103 s on 16 vCPUs (AMD EPYC).", "rev-vdW-DF2 single point on a slab in our DFT code, with a search for lower electronic states (132 atoms): 83 s on 16 vCPUs (AMD EPYC)."]}